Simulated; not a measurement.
{"formula": "La2O2Se", "space_group": "P6_3/mmc", "property": "lattice thermal conductivity", "of": {"temperature_K": 300}, "method": {"name": "the phonons' Boltzmann equation with three-phonon, four-phonon and isotope scattering, and wave-like tunnelling between branches, on forces from r²SCAN", "program": "Our DFT code, phono3py 4.13 and FourPhonon 1.3, with our own scripts for the force constants", "known_error": "In our test of r²SCAN near 300 K on 44 crystals that are bonded in three dimensions, it lay typically 13% above single crystals' measured values and 50% above polycrystals', and one in ten was off by a factor of 2."}, "notes": ["The crystal is taken as perfectly ordered, and any mixing of its elements on one kind of site, as in a solid solution, would usually lower the conductivity, and greatly if their masses differ widely.", "The conductivity is a mean over directions, for the perfect lattice as it is at 0 K, whether or not that survives to this temperature.", "The force constants were fitted to the forces in 68 randomly displaced supercells, with Born charges found by perturbation theory in our DFT code with r²SCAN.", "The strongest bonds set the cubic forces' share, which says little of a loosely held atom.", "The carriers' medians are weighted by the heat that each mode carries, and that of the free path needn't be the product of the other two. These medians follow whichever modes still carry the heat, so more scattering can raise them.", "Branches are counted from the lowest at each wavevector.", "The phonons' mesh has 1,125 wavevectors, and a listed mode's share of the heat is that of all its equivalent wavevectors together. The modes nearest Γ also stand for the longer waves that the mesh misses, so their shares, and those of the lowest frequencies, depend on the mesh.", "Tunnelling between branches is in the conductivity, and is left out of the shares of the heat and of the medians.", "The grains' walls are taken to scatter every phonon. The values by axis within one grain include tunnelling.", "Wavevectors q are in the reciprocal axes of the conventional cell.", "The remaining notes are on the crystal's structure and ground state.", "The gap in r²SCAN is typically 20 to 30% too narrow, by our tests."], "caution": "Some of these results are doubtful; see the notes after them.", "values": {"conductivity_W_per_m_K": 8.8, "conductivity_by_axis_W_per_m_K": {"a": 9.9, "b": 9.9, "c": 6.6}, "isotopically_pure_conductivity_W_per_m_K": 9.0, "conductivity_in_100_nm_grains_W_per_m_K": 5.6, "conductivity_by_axis_within_one_100_nm_grain_W_per_m_K": {"a": 6.5, "b": 6.5, "c": 4.0}, "frequency_below_which_heat_is_carried_in_100_nm_grains_cm-1": {"50%": 83, "90%": 135}, "percent_of_heat_by_the_lowest_three_branches_in_100_nm_grains": 48, "lattice_thermal_diffusivity_mm2_per_s": 5.0, "isochoric_heat_capacity_MJ_per_m3_K": 1.78, "heat_carriers": {"median_free_path_nm": 38, "median_speed_km_per_s": 2.5, "median_lifetime_ps": 15, "percent_of_heat_capacity_that_carries_half_the_heat": 2.4}, "frequency_below_which_heat_is_carried_cm-1": {"50%": 70, "90%": 121}, "percent_of_heat_by_frequency_cm-1": {"0 to 20": 5, "20 to 40": 22, "40 to 60": 15, "60 to 80": 17, "80 to 100": 20, "100 to 120": 10, "120 to 140": 5, "140 to 160": 2, "over 160": 4}, "percent_of_heat_by_branch": {"1": 23, "2": 17, "3": 18, "4": 10, "5": 10, "6": 5, "7 to 30": 18}, "modes_that_carry_the_most_heat": [{"branch": 3, "at": "q = (1/15, 0, 0)", "equivalent_wavevectors": 6, "frequency_cm-1": 31, "speed_km_per_s": 4.9, "lifetime_ps": 84, "percent_of_heat": 4.8}, {"branch": 2, "at": "q = (1/15, 0, 1/5)", "equivalent_wavevectors": 12, "frequency_cm-1": 22, "speed_km_per_s": 2.8, "lifetime_ps": 120, "percent_of_heat": 3.7}, {"branch": 1, "at": "q = (1/15, 0, 0)", "equivalent_wavevectors": 6, "frequency_cm-1": 16, "speed_km_per_s": 2.5, "lifetime_ps": 240, "percent_of_heat": 3.5}, {"branch": 3, "at": "q = (1/15, 0, 1/5)", "equivalent_wavevectors": 12, "frequency_cm-1": 40, "speed_km_per_s": 5.0, "lifetime_ps": 28, "percent_of_heat": 2.6}, {"branch": 3, "at": "q = (0, 0, 1/5)", "equivalent_wavevectors": 2, "frequency_cm-1": 24, "speed_km_per_s": 5.3, "lifetime_ps": 130, "percent_of_heat": 2.1}, {"branch": 1, "at": "q = (1/15, 0, 1/5)", "equivalent_wavevectors": 12, "frequency_cm-1": 21, "speed_km_per_s": 2.6, "lifetime_ps": 61, "percent_of_heat": 1.6}, {"branch": 5, "at": "q = (2/15, 1/15, 1/5)", "equivalent_wavevectors": 24, "frequency_cm-1": 82, "speed_km_per_s": 4.0, "lifetime_ps": 16, "percent_of_heat": 1.4}, {"branch": 5, "at": "q = (1/15, 0, 2/5)", "equivalent_wavevectors": 12, "frequency_cm-1": 57, "speed_km_per_s": 4.8, "lifetime_ps": 19, "percent_of_heat": 1.3}], "heat_capacity_weighted_anharmonic_linewidth_percent_of_frequency": 1.7, "cubic_forces_at_classical_thermal_displacements_percent_of_harmonic": 15, "four_phonon_percent_of_heat_carrying_phonons_scattering": 5, "tunnelling_percent_of_conductivity": 2}, "structure": {"cell": {"a": 4.08, "c": 14.51}, "sites": [["La", "4f", "1/3", "2/3", 0.1049], ["O", "4f", "1/3", "2/3", 0.5616], ["Se", "2b", 0, 0, 0.25]], "relaxed_in": "r²SCAN", "starting_structure": "a calculated one from the Alexandria database"}, "ground_state": {"method": "r²SCAN", "program": "our DFT code", "energy_above_hull_meV_per_atom": 18, "magnetic_order": "none"}, "repeats": [{"of": "the phonons' Boltzmann equation", "report": ["Lattice thermal conductivity at 300 K: 8.71 W/(m K), as a mean over directions. phono3py solved the phonons' Boltzmann equation with three-phonon and isotope scattering, and FourPhonon's rates of four-phonon scattering. The force constants were fitted to the forces of VASP's r²SCAN in 68 randomly displaced supercells, with Born charges found by perturbation theory in our DFT code with r²SCAN. VASP repeated the displaced supercells, on our DFT code's structure, and its restoring forces differ by 0.8%. The whole fit was made again, to its forces alone.", "It is 9.80 in the plane of a and b, and 6.53 along c.", "The heat capacity is 1.78 MJ/(m³ K). In displacements as large as classical thermal motion's, the cubic forces are 15% of the harmonic ones. The strongest bonds set that figure, which says little of a loosely held atom. Over all the modes, most of which carry little heat, the phonons' widths are on average 1.7% of their frequencies. Four-phonon collisions make 5% of the scattering of those that carry the heat.", "Half of the heat is carried by phonons below 70 cm⁻¹, and nine tenths below 121, in a spectrum that reaches 517. Half is carried by free paths of over 37 nm, in modes that hold 2.4% of the heat capacity. Half is carried by phonons that are faster than 2.5 km/s, and half by those that live longer than 15 ps. These medians follow whichever modes still carry the heat, so more scattering can raise them.", "It would be 6% higher without four-phonon scattering, 2% higher with one isotope of each element, and 2% lower by relaxation times, which treat every collision as resisting the flow. Tunnelling between modes gives 1% of it, or 0.13 W/(m K), which is left out of the shares of the heat above. Our own correction for the longest sound waves, which phono3py's mesh samples poorly, gives 9% of it. In grains of 100 nm, whose walls scatter every phonon, it is 5.56 W/(m K), or 64% as much.", "Any Born charges are our DFT code's, and the same programs solved the Boltzmann equation for both."], "run_times": {"this_calculation": ["phono3py and FourPhonon, phonon Boltzmann transport with three-phonon scattering and randomly sampled four-phonon processes, after a fit of force constants to given forces (10 atoms, 1,125 three-phonon q-points): 4.3 min on 16 vCPUs (AMD EPYC)."]}}], "notes_on_the_results": {"notes": ["The conductivity would be 6% higher without four-phonon scattering, and 2% lower in the relaxation-time approximation.", "Our own correction for the longest sound waves, which phono3py's mesh samples poorly, gives 8% of the conductivity.", "By the fitted force constants, the lowest optical mode at Γ is 54 cm⁻¹, moving the atoms mostly perpendicular to c, with 92% of its kinetic energy on La; and the lowest mode of the waves that double the cell, at A, is 33 cm⁻¹, moving the atoms mostly perpendicular to c, with 75% of its kinetic energy on La and 17% on Se. Under 40 cm⁻¹ the fit can be off by tens of cm⁻¹, and can hide a weak instability. A mode can be low because its atoms are heavy, so these shares needn't show which atom is held most loosely.", "A separate calculation of its harmonic spectrum, by frozen waves, found no imaginary mode at its own wavevectors.", "The remaining notes are on the crystal's structure and ground state.", "The crystal lies 18 meV per atom above another structure of this formula, a measured one (COD 2310832) in space group P-3m1."]}, "run_times": {"this_property": ["Our DFT code, r²SCAN single point, 68 runs: from 8 s (30 atoms, 4 k-points) to 43 s (50 atoms, 4 k-points) on 4 vCPUs, summing to 21 min.", "Our DFT code, r²SCAN single point, 4 runs: from 17 s (30 atoms, 18 k-points) to 27 s (50 atoms, 10 k-points) on 16 vCPUs (Intel Xeon), summing to 84 s.", "Our DFT code, r²SCAN DFPT permittivity and Born charges with their ground state (10 atoms, 98 k-points, further k-points of its own for the field's response): 10 s on 16 vCPUs (Intel Xeon).", "phono3py and FourPhonon, phonon Boltzmann transport with three-phonon scattering and randomly sampled four-phonon processes, after a fit of force constants to given forces (10 atoms, 1,125 three-phonon q-points): 3.3 min on 16 vCPUs (AMD EPYC)."]}}